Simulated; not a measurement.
{"formula": "CsK2YbCr2O8", "space_group": "Cm", "property": "plasma frequency and Fermi velocity", "method": {"name": "r²SCAN+U (U = 1 eV on Cr)", "program": "The DFT code and BoltzTraP2 26.3.1", "known_error": "In our tests on 28 metals, its plasma frequencies missed the measured ones by 13% in the median and were mostly too high, most of all in the magnets Fe and FeSn, at 1.7 and 2.6 times the measured."}, "notes": ["BoltzTraP2 interpolated the bands from 605 irreducible k-points. The sums over the Fermi surface are at 300 K, without spin–orbit coupling. The plasma frequency is Drude's, unscreened. All electrons are taken to have one mean free path λ, which isn't calculated. Correlations that make electrons heavier are left out.", "These figures depend on the U, and this method can leave a real Mott insulator metallic.", "These are the figures of the magnetic order that is given, and can change much with that order.", "The remaining notes are on the crystal's structure and ground state.", "r²SCAN binds trivalent Yb too weakly, by about 0.6 eV for each Yb atom beyond its usual error, and divalent YbCl₂ by 0.4, in our tests against measurement. It also puts Yb's filled 4f levels too high, which narrows the gap of a compound of divalent Yb or closes it.", "r²SCAN+U can choose the wrong magnetic order, or give one to a crystal that really has none.", "With a U, an order of the d orbitals can distort a crystal far more than it really does."], "caution": "Some of these results are doubtful; see the notes after them.", "values": {"plasma_frequency_eV": 0.3, "rms_fermi_velocity_1e5_m_per_s": 0.55, "resistivity_times_mean_free_path_1e-16_ohm_m2": 319, "lowest_plasma_frequency_eV": 0.11, "highest_plasma_frequency_eV": 0.39, "resistivity_times_mean_free_path_along_best_axis_1e-16_ohm_m2": 197, "resistivity_times_mean_free_path_along_worst_axis_1e-16_ohm_m2": null, "spin_polarisation_of_current_percent": 100}, "structure": {"cell": {"a": 10.212, "b": 5.9, "c": 7.743, "beta": 90.01}, "sites": [["Cs", "2a", 0, 0, 0], ["K", "2a", 0.3294, 0, 0.3093], ["K", "2a", 0.6627, 0, 0.6904], ["Yb", "2a", 0.9962, 0, 0.4998], ["Cr", "2a", 0.3293, 0, 0.7479], ["Cr", "2a", 0.6623, 0, 0.2518], ["O", "2a", 0.173, 0, 0.6652], ["O", "2a", 0.3185, 0, 0.9585], ["O", "2a", 0.6515, 0, 0.0412], ["O", "2a", 0.8174, 0, 0.3325], ["O", "4b", 0.0846, 0.2652, 0.3329], ["O", "4b", 0.4077, 0.2329, 0.6677]], "relaxed_in": "r²SCAN+U (U = 1 eV on Cr)", "starting_structure": "a calculated one from the Open Quantum Materials Database"}, "ground_state": {"method": "r²SCAN+U", "program": "dft", "energy_above_hull_meV_per_atom": 54, "magnetic_order": "ferrimagnetic", "kind_of_order_is_decided_in_this_method": false}, "notes_on_the_results": {"notes": ["The plasma frequency is 0.39 eV along b, 0.34 along a and 0.11 along c, with a root mean square of 0.30.", "The resistivity times λ is 197 × 10⁻¹⁶ Ω m² along b, 257 along a and 2400 along c, with a harmonic mean of 319. A product of over 999 isn't given as a value, since it is only rough, and the k-mesh's noise can make it far too low.", "The mean plasma frequency is 0.30 eV for the majority spin and 0.00 eV for the minority spin, which add in squares. In these sums the two spins have 0.19 and 0.00 states per eV and atom. With one relaxation time, the current's spin polarisation is 100%, in favour of the majority spin.", "A plasma frequency under 0.2 eV may be mostly the k-mesh's noise.", "In this method it has few carriers, whose number rests on a slight overlap of the bands, so these figures are only rough.", "The remaining notes are on the crystal's structure and ground state.", "The crystal's relaxation began in space group P-3m1 with 14 atoms in the primitive cell, and didn't keep that symmetry.", "The magnetic order is undecided, since the lowest states are too close to rank with confidence.", "The crystal comes out as a metal with its U, which suits insulators: a U favours moments, and an order of charges or orbitals that would open a gap can be missed."]}, "run_times": {"this_property": ["r²SCAN+U single point with band energies, 5 runs (14 atoms, 480 k-points, spin-polarised): from 4.9 min (bands at 320 k-points) to 9.4 min (bands at 234 k-points) on 16 vCPUs (Intel Xeon), summing to 34 min.", "BoltzTraP2, band interpolation and Boltzmann transport, 3 runs (14 atoms, 4 bands): from 3 s (86 irreducible k-points) to 3 s (605 irreducible k-points) on 4 vCPUs, summing to 9 s.", "Together these used 9.2 vCPU-hours."]}}